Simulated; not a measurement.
{"formula": "TaCo2", "space_group": "P6_3/mmc", "property": "surface energy and work function", "of": {"face": "(1 0 -1 1)", "terminations": ["half a plane of Ta, with 2 Co at 0.53 Å beneath it as cut", "half a plane of Ta, with TaCo at 0.64 Å beneath it as cut"]}, "method": {"name": "r²SCAN on a slab", "program": "dft", "known_error": "In our r²SCAN tests on four faces of Fe and Ni, work functions were 0.25 to 1.0 eV too low, and Fe's mean surface energy matched measurement; other magnets' are untested."}, "notes": ["Those differ slightly, which adds to the error of any difference between the runs, and can by itself fail a check.", "The slab was started in the crystal's magnetic order, and no other was tried at the face.", "The surface stress is rough: in our test on one face of a metal, it went from 0.8 to 1.9 N/m with the mesh and the thickness.", "The moments are sizes, for each element's outermost atoms, however deep those lie. Each is within a sphere whose radius is about 0.4 of its atom's shortest bond, so a change in that bond at the face changes the value by that alone.", "The cut leaves half of one plane on each side, and a face that ends in a whole plane can have very different values.", "The slab's two sides differ, so its energy and stress are their means, and any pair of numbers is in the order of the terminations.", "The slab is bare and stoichiometric. A learned potential (PET-OMat) chose its cut and starting positions, from which r²SCAN relaxed it, with its middle held. A reconstruction may have been missed, and no other thickness was tried.", "The values leave out spin–orbit coupling.", "The remaining notes are on the crystal's structure and ground state.", "r²SCAN puts the magnetic metals Cr, Fe and Co too low in energy beside many of their compounds, so one that has been made can seem unstable, most of all where that element is among its competing phases.", "r²SCAN can give a metal moments that are too large, or that the real one lacks, and can choose the wrong order."], "caution": "The crystal's structure or ground state is in some doubt; see the notes after the results.", "structure": {"cell": {"a": 4.784, "c": 7.766}, "sites": [["Ta", "4f", "1/3", "2/3", 0.0584], ["Co", "2a", 0, 0, 0], ["Co", "6h", 0.8297, 0.6594, 0.25]], "relaxed_in": "r²SCAN", "starting_structure": "a calculated one from the Materials Project", "slab": {"atoms": 72, "thickness_A": 11.0, "surface_cell": {"a": 9.12, "b": 9.57, "gamma": 105.2}}}, "values": {"mean_surface_energy_J_per_m2": 2.91, "work_function_eV": [4.5, 4.42], "mean_tensile_surface_stress_averaged_over_directions_N_per_m": 2.1, "outer_atoms_move_out_from_slab_middle_A": [{"Ta": -0.39}, {"Ta": -0.39}], "moment_within_spheres_of_topmost_atoms_μB": [{"Co": 1.74}, {"Co": 1.52}], "their_moment_within_spheres_in_the_crystal_μB": [{"Co": 1.61}, {"Co": 1.61}]}, "ground_state": {"method": "r²SCAN", "program": "dft", "energy_above_hull_meV_per_atom": 38, "magnetic_order": "ferromagnetic", "kind_of_order_is_decided_in_this_method": false}, "notes_on_the_results": {"notes": ["The cut breaks 45.1 Ta–Co (2.75 to 2.82 Å), 16.6 Co–Co (2.34 to 2.44 Å) and 7.1 Ta–Ta (2.91 to 2.98 Å) bonds per nm², for the two new faces together.", "Another cut of this face gives 2.92 J/m², as the mean of its two sides.", "Another cut of this face gives 2.89 J/m².", "The remaining notes are on the crystal's structure and ground state.", "Another structure of this formula, one built by analogy in space group I4/mmm, lies 16 meV per atom below the crystal.", "The magnetic order is undecided, since the lowest states are too close to rank with confidence."]}, "run_times": {"this_property": ["The learned potential PET-OMat, first guess at the structure, which DFT may not use (12 atoms): 8 s on 4 vCPUs (Intel Xeon).", "The learned potential PET-OMat, screening and relaxations of candidate slabs, 3 runs (at most 96 atoms): from 54 s (1 face) to 5.2 min (12 faces) on 16 vCPUs, summing to 8.3 min.", "r²SCAN relaxation in a fixed cell, 5 runs (spin-polarised, cell with vacuum): from 86 s (24 atoms, 64 k-points, 7 steps) to 13 min (72 atoms, 16 k-points, 7 steps) on 16 vCPUs (AMD EPYC), summing to 34 min.", "r²SCAN single point, 8 runs (spin-polarised): from 14 s (12 atoms, 1,296 k-points) to 5.6 min (36 atoms, 72 k-points, cell with vacuum) on 16 vCPUs (AMD EPYC), summing to 18 min.", "r²SCAN single point (72 atoms, 36 k-points, spin-polarised, cell with vacuum): 7.0 min on 32 vCPUs (AMD EPYC).", "r²SCAN single point (72 atoms, 48 k-points, spin-polarised, cell with vacuum): 34 min on 32 vCPUs (AMD EPYC).", "Together these used 38 vCPU-hours.", "These runs were for 5 cuts of its faces together."]}}